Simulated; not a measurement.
{"formula": "Li2YNpCl8", "space_group": "P2/m", "property": "magnetic ground state among collinear orders", "method": {"name": "r²SCAN+rVV10", "program": "dft", "known_error": "On compounds of Ce, Yb and the actinides in our tests, it told rightly whether a magnet has a net moment or is an antiferromagnet in 29 of 41, and gave moments to 30 of 43 that have no magnetic order."}, "notes": ["The moments are spins alone, and a site's is that within a sphere whose radius is about 0.4 of its atom's shortest bond.", "The values with spin–orbit coupling rest on a further run, with no atom moved and the spins started along c. All the others leave it out. A small change in an actinide's spin doesn't show that the coupling matters little.", "A partly filled 5f shell has several states in r²SCAN, and a calculation can end in one that is up to 0.1 eV per atom above the lowest, with another gap and another ranking of the magnetic orders.", "The moments on neptunium are the spins alone, without the orbital moment, which opposes the spin and is usually as large or larger. The real moments on neptunium, and their order, may be quite different, or they may vanish.", "r²SCAN puts the filled 5f levels of neptunium too high and the empty ones too low, so the real gap may be much wider than r²SCAN's, as it was by 1.5 to 2 eV in our tests of three dioxides.", "With spin–orbit coupling a gap in r²SCAN+rVV10 is usually too narrow, so it needn't be nearer the real one than the gap without."], "caution": "Some of these results are doubtful; see the notes after them.", "values": {"magnetic_order": "ferromagnetic", "kind_of_order_is_decided_in_this_method": false, "net_moment_μB_per_formula_unit": 4.0, "magnetisation_T": 0.15, "site_moments_μB": {"Np": 3.65}, "with_spin_orbit": {"sizes_of_spin_moments_μB": {"Np": 3.52}, "net_spin_moment_μB_per_formula_unit": 3.88}, "without_it_on_the_same_k_points": {"sizes_of_spin_moments_μB": {"Np": 3.65}, "net_spin_moment_μB_per_formula_unit": 4.0}, "list_of_orders": [{"order": "spins opposed in none of the Np–Np pairs at 5.99 Å, all at 6.20 Å and all at 8.12 Å", "energy_meV_per_magnetic_atom": -193}, {"order": "spins opposed in all of the Np–Np pairs at 5.99 Å, none at 6.20 Å and all at 8.12 Å", "energy_meV_per_magnetic_atom": -193}, {"order": "spins opposed in all of the Np–Np pairs at 5.99 Å, all at 6.20 Å and all at 8.12 Å", "energy_meV_per_magnetic_atom": -193}, {"order": "spins opposed in all of the Np–Np pairs at 5.99 Å, none at 6.20 Å and none at 8.12 Å", "energy_meV_per_magnetic_atom": -193}, {"order": "parallel spins", "energy_meV_per_magnetic_atom": 0}]}, "structure": {"cell": {"a": 5.999, "b": 8.078, "c": 6.219, "beta": 91.26}, "sites": [["Li", "2i", 0, 0.244, 0], ["Y", "1g", 0.5, 0, 0.5], ["Np", "1h", 0.5, 0.5, 0.5], ["Cl", "2m", 0.2258, 0, 0.1691], ["Cl", "2n", 0.2193, 0.5, 0.1563], ["Cl", "4o", 0.2614, 0.2409, 0.6718]], "relaxed_in": "r²SCAN+rVV10", "starting_structure": "a calculated one from the Alexandria database"}, "ground_state": {"method": "r²SCAN+rVV10", "program": "dft", "energy_above_hull_meV_per_atom": 76}, "notes_on_the_results": {"notes": ["By their coarse meshes of k-points, the list's energies can be several meV off.", "The magnetic order is undecided, since the lowest states are too close to rank with confidence. One of them has opposed spins and no net moment, and the values are for another.", "This is the lowest state found from eight collinear starts. The list's distances and energies, per Np, are from rougher runs with fewer k-points, on the structure relaxed from parallel spins. With the two compared states relaxed and with the full k-points, the best other state lies within 0.1 meV per Np of it. The list leaves out further states, from −193 up.", "The rougher runs and the final ones disagree by far more than their k-points explain, so they probably reached different fillings of the orbitals. So the differences from parallel spins in the list aren't couplings of the spins, and the order is in doubt.", "A run with spin–orbit coupling can settle in several states, so it was started both afresh and from the saved density of a run without the coupling. The start from the density gives the values with the coupling, since it ended 47 meV per Np atom below the fresh start, which had a gap of 1.63 eV. The run without the coupling on the same k-mesh was started from the saved density too, since a fresh one doesn't reliably find the ground state. These starts can't rule out a still lower state. Each run that read the density was on the DFT code, and its time includes a repeat of the run that saved it."]}}